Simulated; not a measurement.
{"formula": "CaCuN", "space_group": "P4/mmm", "property": "plasma frequency and Fermi velocity", "method": {"name": "r²SCAN", "program": "The DFT code and BoltzTraP2 26.3.1", "known_error": "In our tests on 28 metals, its plasma frequencies missed the measured ones by 13% in the median and were mostly too high, most of all in the magnets Fe and FeSn, at 1.7 and 2.6 times the measured."}, "notes": ["BoltzTraP2 interpolated the bands from 945 irreducible k-points. The sums over the Fermi surface are at 300 K, without spin–orbit coupling. The plasma frequency is Drude's, unscreened. All electrons are taken to have one mean free path λ, which isn't calculated. Correlations that make electrons heavier are left out."], "caution": "The crystal's structure or ground state is in some doubt; see the notes after the results.", "structure": {"cell": {"a": 3.54, "c": 3.662}, "sites": [["Ca", "1a", 0, 0, 0], ["Cu", "1d", 0.5, 0.5, 0.5], ["N", "1c", 0.5, 0.5, 0]], "relaxed_in": "r²SCAN", "starting_structure": "a calculated one from the Alexandria database"}, "values": {"plasma_frequency_eV": 1.61, "rms_fermi_velocity_1e5_m_per_s": 3.17, "resistivity_times_mean_free_path_1e-16_ohm_m2": 64.6, "lowest_plasma_frequency_eV": 1.0, "highest_plasma_frequency_eV": 2.41, "resistivity_times_mean_free_path_along_best_axis_1e-16_ohm_m2": 32.6, "resistivity_times_mean_free_path_along_worst_axis_1e-16_ohm_m2": 126}, "ground_state": {"method": "r²SCAN", "program": "dft", "energy_above_hull_meV_per_atom": 89, "magnetic_order": "none"}, "notes_on_the_results": {"notes": ["The plasma frequency is 1.00 eV in the ab plane and 2.41 along c, with a root mean square of 1.61. On their own k-mesh, these sums have 0.15 states per eV and atom at the Fermi level.", "The resistivity times λ is 126 × 10⁻¹⁶ Ω m² in the ab plane and 32.6 along c, with a harmonic mean of 64.6.", "The remaining notes are on the crystal's structure and ground state.", "The crystal lies 89 meV per atom above another structure of this formula, one from Alexandria in space group P4_2/mmc.", "The ground state's bands, in r²SCAN, touch or overlap only slightly, and that functional can close a real gap."]}, "run_times": {"this_property": ["r²SCAN single point with band energies, 5 runs (3 atoms, 896 k-points): from 7 s (bands at 150 k-points) to 14 s (bands at 945 k-points) on 4 vCPUs (Intel Xeon), summing to 54 s.", "BoltzTraP2, band interpolation and Boltzmann transport, 3 runs (3 atoms, 4 bands): from 5 s (150 irreducible k-points) to 12 s (945 irreducible k-points) on 4 vCPUs (AMD EPYC), summing to 23 s.", "Together these used 5.1 vCPU-minutes."]}}